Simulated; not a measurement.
{"material": "amorphous Si₈₄Ca₁₆ oxynitride with 65% N", "family": "silicate glasses and oxynitrides", "design": {"base": "Si", "second": "Ca", "second_percent": 16, "third": null, "third_percent": 0, "fourth": null, "fourth_percent": 0, "nitrogen": 65}, "nominal_atomic_percent": {"Ca": 6.7, "N": 37.79, "O": 20.35, "Si": 35.17}, "method": "One cell of this glass, which learned potentials quenched from the melt and DFT then relaxed. One cell's values scatter about the glass's. Springs kept the hot anions from pairing. So fast a quench leaves more disorder than a real glass has, and the composition may really crystallise or unmix. VASP then calculated the cells in r²SCAN+rVV10 at one k-point, without spin. A cell counts as relaxed if no force is over 0.15 eV/Å. A learned potential proposes how the ions follow a strain or a field, and directions in which it slides are pinned. That can leave one cell's modulus a fifth too high. The moduli are Voigt's averages, an upper bound. Neighbours are counted within 1.32 times the cation's usual distance to its three nearest anions, and their means are over the cations. The mean bond length averages each kind of bond's median. The formation energy is from the elements' crystals and molecules, whose runs had their own cutoff and k-meshes, with no correction. The electrons' responses are plain r²SCAN's. The spectrum is of independent electrons on a finer mesh, with the empty bands raised by HSE06's shift. Tauc's line is fitted where α is 30,000 to 200,000 per cm, and no gap is given where it ends well below the cells' lowest transitions. The index is at 633 nm, from ε∞ in a finite field, with that spectrum's dispersion.", "check_against_measurements": {"summary": "Against measurements on dense films and bulk glasses of oxides and oxynitrides, this method's mean error, and its root-mean-square error in a change, were: density 1% low and 5% (45 cases); Young's modulus 18% low and 21% (29 cases); index 1% high and 3% (34 cases); dielectric constant κ 3% low and 37% (76 cases); Tauc gap 13% low and 23% (31 cases, and 1 with no value). Over amorphous materials of all sorts, they were 1% high and 2% for 50 bond lengths, and 1% high and 13% for 53 coordination numbers. No formation energy or thermal conductivity was compared.", "properties": {"density": {"bar": "met", "least_change_taken_as_resolved": "12%"}, "Young's modulus": {"bar": "missed, with an error in a change of 21% (23% among films), against a bar of 11% and 64% for predicting no change", "least_change_taken_as_resolved": "26%"}, "refractive index": {"bar": "missed, with an error in a change of 4.1% among films, against a bar of 3.5% and 19% for predicting no change", "least_change_taken_as_resolved": "7%"}, "dielectric constant κ": {"bar": "missed, with an error in a change of 37% (45% among films), against a bar of 15% and 90% for predicting no change", "least_change_taken_as_resolved": "57%"}, "Tauc gap": {"bar": "missed, with an error in a change of 23%, against a bar of 9% and 39% for predicting no change", "least_change_taken_as_resolved": "26%"}, "mean bond length": {"bar": "missed, with an error in a change of 2.7% among films, against a bar of 2% and 22% for predicting no change", "least_change_taken_as_resolved": "4%"}, "mean coordination number": {"bar": "missed, with an error in a change of 13% (15% among films), against a bar of 10% and 69% for predicting no change", "least_change_taken_as_resolved": "17%"}}}, "atoms_in_the_cell": {"Ca": 7, "N": 38, "O": 20, "Si": 35}, "density_g_per_cm3": 2.943, "youngs_modulus_gpa": 180.755, "mean_coordination": 4.381, "mean_bond_length_angstrom": 1.88, "formation_energy_ev_per_atom": -1.788, "static_dielectric_constant": 8.083, "refractive_index": 1.885, "tauc_gap_ev": 4.839, "bulk_modulus_gpa": 128.177, "shear_modulus_gpa": 71.447, "electronic_dielectric_constant": 3.464, "hse06_gap_between_levels_at_gamma_ev": 4.544, "failures": [], "structure_from_the_learned_potential": {"cubic_cell_side_angstrom": 10.614, "positions_angstrom": {"Ca": [[10.316, 3.643, 0.835], [1.479, 0.106, 2.3], [5.948, 6.368, 4.709], [2.562, 5.663, 5.411], [10.268, 8.489, 0.073], [4.934, 3.34, 4.597], [6.53, 8.877, 0.8]], "N": [[10.246, 0.417, 0.086], [6.138, 2.674, 8.991], [0.235, 9.44, 5.994], [10.224, 0.307, 3.695], [6.37, 4.746, 0.2], [3.134, 2.911, 7.803], [4.37, 0.706, 9.25], [4.234, 8.958, 0.381], [6.214, 2.416, 1.423], [7.072, 2.219, 4.043], [2.2, 0.886, 5.913], [6.395, 10.189, 2.881], [6.11, 9.308, 8.083], [3.934, 6.059, 0.845], [4.854, 0.901, 4.592], [4.058, 3.252, 10.493], [1.397, 7.563, 4.233], [3.676, 3.584, 2.496], [4.087, 9.788, 6.741], [1.844, 5.231, 2.731], [5.954, 8.528, 5.163], [8.173, 4.876, 2.785], [0.867, 2.542, 2.615], [0.77, 3.248, 6.937], [7.449, 4.695, 5.381], [3.914, 6.73, 3.648], [8.056, 0.498, 8.774], [10.524, 7.39, 8.744], [6.115, 1.222, 6.87], [4.065, 0.827, 1.646], [2.1, 7.916, 1.844], [7.894, 10.385, 5.126], [0.983, 2.681, 9.75], [2.553, 3.423, 4.844], [8.397, 3.011, 7.298], [10.099, 6.857, 2.025], [3.375, 9.682, 3.805], [10.018, 1.019, 6.416]], "O": [[1.154, 0.204, 8.367], [8.379, 8.328, 7.412], [8.375, 2.619, 10.378], [4.298, 5.372, 8.909], [8.154, 8.764, 9.962], [4.839, 7.127, 7.114], [9.576, 3.038, 4.685], [1.61, 5.187, 8.634], [7.3, 6.816, 1.588], [4.558, 4.889, 6.157], [5.546, 5.101, 2.817], [8.084, 7.889, 3.694], [2.146, 0.206, 0.062], [8.833, 2.186, 2.329], [8.935, 5.554, 7.691], [10.061, 6.927, 5.987], [1.853, 7.282, 6.922], [2.354, 7.487, 9.694], [7.723, 0.379, 0.962], [6.55, 5.176, 7.846]], "Si": [[8.029, 3.73, 4.168], [7.29, 1.85, 7.978], [3.763, 10.534, 0.089], [0.938, 0.989, 9.808], [6.568, 0.987, 5.204], [3.747, 5.448, 2.476], [9.439, 7.084, 7.53], [0.736, 7.87, 5.763], [9.862, 2.657, 6.466], [4.719, 0.01, 3.078], [1.582, 3.557, 8.464], [4.641, 4.918, 10.414], [5.355, 8.589, 6.688], [8.699, 0.895, 10.35], [7.116, 9.171, 4.202], [4.459, 2.519, 1.415], [2.07, 3.558, 3.216], [5.048, 5.578, 7.507], [9.623, 10.494, 5.197], [7.293, 1.346, 2.319], [4.358, 2.437, 8.993], [6.775, 5.243, 1.779], [5.102, 0.043, 7.841], [0.863, 0.196, 6.794], [3.554, 10.594, 5.352], [7.812, 4.625, 7.005], [2.264, 2.589, 6.249], [1.433, 6.822, 8.523], [2.901, 8.053, 3.449], [8.595, 6.675, 2.661], [7.751, 9.368, 8.528], [3.199, 7.623, 0.48], [1.011, 6.742, 2.676], [6.779, 3.09, 10.525], [10.111, 1.917, 3.35]]}}, "structure_relaxed_by_dft": {"cubic_cell_side_angstrom": 10.608, "positions_angstrom": {"Ca": [[10.299, 3.61, 0.832], [1.473, 0.099, 2.291], [5.934, 6.361, 4.722], [2.548, 5.65, 5.406], [10.277, 8.5, 0.075], [4.931, 3.341, 4.579], [6.539, 8.881, 0.801]], "N": [[10.241, 0.418, 0.098], [6.135, 2.676, 8.984], [0.227, 9.428, 6.005], [10.226, 0.285, 3.689], [6.362, 4.751, 0.193], [3.132, 2.915, 7.804], [4.371, 0.708, 9.251], [4.237, 8.961, 0.409], [6.205, 2.421, 1.423], [7.058, 2.227, 4.04], [2.196, 0.886, 5.918], [6.387, 10.188, 2.884], [6.101, 9.285, 8.086], [3.928, 6.061, 0.847], [4.844, 0.902, 4.588], [4.058, 3.259, 10.486], [1.393, 7.56, 4.232], [3.671, 3.591, 2.496], [4.088, 9.776, 6.73], [1.834, 5.228, 2.742], [5.961, 8.519, 5.157], [8.176, 4.869, 2.768], [0.872, 2.523, 2.61], [0.771, 3.258, 6.935], [7.467, 4.706, 5.361], [3.92, 6.731, 3.652], [8.049, 0.492, 8.767], [10.521, 7.379, 8.746], [6.102, 1.216, 6.87], [4.053, 0.836, 1.649], [2.103, 7.905, 1.847], [7.885, 10.386, 5.114], [0.986, 2.677, 9.749], [2.556, 3.412, 4.838], [8.382, 3.002, 7.28], [10.091, 6.873, 2.012], [3.374, 9.674, 3.804], [10.025, 1.024, 6.4]], "O": [[1.151, 0.197, 8.372], [8.374, 8.313, 7.411], [8.367, 2.609, 10.372], [4.297, 5.392, 8.903], [8.167, 8.768, 9.963], [4.826, 7.109, 7.065], [9.581, 3.028, 4.679], [1.62, 5.189, 8.644], [7.297, 6.822, 1.582], [4.539, 4.861, 6.15], [5.548, 5.102, 2.815], [8.09, 7.892, 3.686], [2.143, 0.201, 0.067], [8.826, 2.182, 2.338], [8.929, 5.542, 7.695], [10.061, 6.903, 5.987], [1.858, 7.279, 6.922], [2.357, 7.502, 9.692], [7.715, 0.375, 0.964], [6.543, 5.183, 7.818]], "Si": [[8.028, 3.725, 4.153], [7.282, 1.847, 7.975], [3.764, 10.535, 0.098], [0.938, 0.987, 9.808], [6.555, 0.988, 5.201], [3.752, 5.449, 2.48], [9.435, 7.07, 7.533], [0.734, 7.863, 5.763], [9.857, 2.66, 6.462], [4.711, 0.011, 3.073], [1.583, 3.559, 8.466], [4.635, 4.923, 10.405], [5.352, 8.58, 6.679], [8.691, 0.887, 10.341], [7.114, 9.167, 4.193], [4.452, 2.526, 1.417], [2.063, 3.556, 3.212], [5.036, 5.568, 7.492], [9.614, 10.482, 5.195], [7.28, 1.351, 2.319], [4.357, 2.442, 8.987], [6.775, 5.242, 1.77], [5.096, 0.036, 7.841], [0.86, 0.191, 6.798], [3.546, 10.592, 5.351], [7.809, 4.622, 6.988], [2.263, 2.589, 6.25], [1.443, 6.821, 8.524], [2.9, 8.048, 3.45], [8.592, 6.67, 2.657], [7.746, 9.358, 8.523], [3.203, 7.625, 0.487], [1.004, 6.74, 2.671], [6.772, 3.094, 10.518], [10.112, 1.897, 3.346]]}}, "run_times": ["melt and quench on the learned potential PET-MAD-S 1.6 (with VASP's single points, to correct its pressure), 6 runs (96 to 101 atoms): 4,132 to 4,890 s each on 4 vCPUs (Intel Xeon).", "r²SCAN+rVV10 relaxation in VASP, 6 runs (96 to 101 atoms): 315 to 1,695 s each on 16 vCPUs (AMD EPYC).", "r²SCAN response to a field in VASP, 3 runs (100 to 101 atoms): 1,265 to 1,486 s each on 16 vCPUs (AMD EPYC).", "r²SCAN+rVV10 force constants in VASP, 3 runs (100 to 101 atoms): 364 to 592 s each on 16 vCPUs (AMD EPYC, Intel Xeon).", "r²SCAN+rVV10 elastic constants in VASP, 6 runs (96 to 101 atoms): 607 to 1,612 s each on 16 vCPUs (AMD EPYC, Intel Xeon).", "HSE06 levels in VASP, 4 runs (100 to 101 atoms): 147 to 1,375 s each on 16 vCPUs (AMD EPYC).", "r²SCAN optical spectrum in VASP, 4 runs (100 to 101 atoms): 318 to 1,792 s each on 16 vCPUs (AMD EPYC, Intel Xeon).", "r²SCAN response to a field in VASP, with no result: 125 s on 16 vCPUs (Intel Xeon)."]}